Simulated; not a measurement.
{"formula": "W3MoS8", "space_group": "P-6m2", "property": "Seebeck coefficient against doping and temperature", "of": {"carriers": "holes"}, "method": {"name": "Boltzmann equation at a constant relaxation time, on r²SCAN's bands with spin–orbit coupling and without rVV10", "program": "The DFT code and BoltzTraP2 26.3.1", "known_error": "In our tests on 18 doped crystals with gaps under 1 eV in r²SCAN, it missed 76 measured coefficients by 24 μV/K in the median, and nine in ten by under 100. Our checks add no k-points between the lines that a note describes, so a value can occasionally be off by several times what they show, above all where many bands cross near an edge, as in a supercell."}, "notes": ["Each mass is that of one parabolic band with as many holes and the same conductivity or Seebeck coefficient. Those are of the holes alone, and count the undoped crystal's own among them.", "The values without an axis are for grains of all orientations side by side.", "While one sign of carrier conducts, the coefficient depends on how the relaxation time changes with energy, and not on its length. The second set of values has scattering in proportion to the density of states, which in doped crystals missed measurements by more, nearly always falling short, and sometimes had the wrong sign.", "Doping only moves the Fermi level in the static crystal's bands, which is crude at 10²¹ per cm³. Phonon drag and polarons are left out, and whether the crystal can be so doped or so heated isn't calculated."], "caution": "Some of these results are doubtful; see the notes after them.", "structure": {"cell": {"a": 3.171, "c": 24.954}, "sites": [["W", "1a", 0, 0, 0], ["W", "2h", "1/3", "2/3", 0.2503], ["Mo", "1b", 0, 0, 0.5], ["S", "2g", 0, 0, 0.1876], ["S", "2g", 0, 0, 0.3129], ["S", "2h", "1/3", "2/3", 0.0626], ["S", "2h", "1/3", "2/3", 0.4376]], "relaxed_in": "r²SCAN+rVV10", "starting_structure": "a calculated one from the Alexandria database"}, "values": {"net_doping_per_cm3": [1e+18, 1e+19, 1e+20, 1e+21], "seebeck_coefficient_microvolt_per_K": {"300 K": [442, 247, 89, 40], "600 K": [532, 336, 156, 66], "900 K": [462, 392, 207, 89]}, "seebeck_coefficient_with_scattering_by_density_of_states_microvolt_per_K": {"300 K": [408, 217, 61, 5], "600 K": [491, 295, 114, 14], "900 K": [492, 340, 152, 26]}, "seebeck_coefficient_by_axis_microvolt_per_K": {"a": {"300 K": [450, 255, 85, 36], "600 K": [533, 336, 153, 64], "900 K": [452, 391, 205, 88]}, "c": {"300 K": [390, 195, 131, null], "600 K": [528, 336, 186, null], "900 K": [541, 403, null, null]}}, "conductivity_over_relaxation_time_1e18_per_ohm_m_s": {"300 K": [0.034, 0.33, 3.1, 30], "600 K": [0.032, 0.32, 3.2, 30], "900 K": [0.038, 0.32, 3.1, 30]}, "conductivity_over_relaxation_time_by_axis_1e18_per_ohm_m_s": {"a": {"300 K": [0.043, 0.43, 4.3, 40], "600 K": [0.043, 0.43, 4.2, 40], "900 K": [0.051, 0.42, 4.1, 39]}, "c": {"300 K": [0.015, 0.14, 0.73, null], "600 K": [0.011, 0.11, 1.1, null], "900 K": [0.013, 0.11, null, null]}}, "undoped_seebeck_coefficient_microvolt_per_K": {"600 K": -67, "900 K": -17}, "undoped_seebeck_coefficient_with_scattering_by_density_of_states_microvolt_per_K": {"600 K": 349, "900 K": 329}, "undoped_seebeck_coefficient_by_axis_microvolt_per_K": {"a": {"600 K": -109, "900 K": -46}, "c": {"600 K": 473, "900 K": 302}}, "undoped_conductivity_over_relaxation_time_1e18_per_ohm_m_s": {"600 K": 0.00056, "900 K": 0.021}, "undoped_conductivity_over_relaxation_time_by_axis_1e18_per_ohm_m_s": {"a": {"600 K": 0.00078, "900 K": 0.029}, "c": {"600 K": 0.00012, "900 K": 0.0052}}, "undoped_carriers_of_each_sign_per_cm3": {"600 K": 8600000000000000.0, "900 K": 3.5e+17}, "fermi_level_below_the_valence_band_top_eV": {"300 K": [-0.07, -0.01, 0.11, 0.47], "600 K": [-0.19, -0.07, 0.09, 0.46], "900 K": [-0.33, -0.16, 0.05, 0.44]}, "conductivity_mass_in_electron_masses": {"300 K": [0.83, 0.85, 0.91, 0.93], "600 K": [0.88, 0.88, 0.89, 0.93], "900 K": [0.89, 0.89, 0.9, 0.95]}, "seebeck_mass_in_electron_masses": {"300 K": [0.67, 0.66, 0.67, 1.3], "600 K": [0.68, 0.68, 0.7, 1.1], "900 K": [0.71, 0.71, 0.73, 1.0]}, "highest_power_factor_over_relaxation_time_1e10_W_per_m_K2_s": {"300 K": 4.9, "600 K": 13, "900 K": 24}, "doping_at_that_power_factor_per_cm3": {"300 K": 1e+21, "600 K": 1e+21, "900 K": 1e+21}, "seebeck_coefficient_at_that_power_factor_microvolt_per_K": {"300 K": 40, "600 K": 66, "900 K": 89}, "with_a_coefficient_of_at_least_100_microvolt_per_K": {"highest_power_factor_over_relaxation_time_1e10_W_per_m_K2_s": {"300 K": 2.5, "600 K": 8.1, "900 K": 21}, "doping_at_that_power_factor_per_cm3": {"300 K": 4e+19, "600 K": 2e+20, "900 K": 7e+20}, "seebeck_coefficient_at_that_power_factor_microvolt_per_K": {"300 K": 146, "600 K": 120, "900 K": 101}}, "gap_of_these_bands_eV": 0.93}, "ground_state": {"method": "r²SCAN+rVV10", "program": "dft", "energy_above_hull_meV_per_atom": 0, "magnetic_order": "none"}, "notes_on_the_results": {"notes": ["The undoped crystal's own electrons and holes change the coefficient by 10 μV/K or more up to 10¹⁸ per cm³ at 900 K, and the second set's often at heavier doping and lower temperature too. Those values hang on the gap, and on giving electrons and holes the same relaxation time. r²SCAN usually makes a gap too narrow.", "The bands have a gap of 0.93 eV, against a gap of 0.95 eV without spin–orbit coupling.", "The sums count the calculated bands' states within 1.2 eV of the band edges, with BoltzTraP2's limit on the Fermi function's argument (fd._FD_XMAX) set to 60. For the second set, our script finds the mean squared velocity at each energy in bins of 0.005 meV, on up to eight randomly shifted k-meshes.", "BoltzTraP2 interpolated the bands from 216 k-points that symmetry leaves distinct, and misses further points near the edges by about 1 meV. The crystal's lattice planes lie up to 25.0 Å apart, so each k-point near a band edge was put on a line of 16 across the zone, at right angles to those planes. As a check, the sums were repeated with lines of half as many, and with a Fourier series that is smoother from one line to the next, each time with other random shifts. That changes the given tables of Seebeck coefficients and conductivities by 5% or less, with a coefficient's size taken as at least 86 μV/K and at most 500. Any that it changes by over 5%, or doesn't give, is null, as is an axis's coefficient wherever its conductivity is. So is any mass or power factor that rests on one, or itself changes by over 10%, or whose best doping isn't settled.", "The undoped values hang on the gap, and the coefficient above all on the assumption that electrons and holes have the same relaxation time. At 600 and 900 K the two sets disagree even in its sign, so the bands alone don't settle it. At 600 K they hold only for a perfect crystal, since a real one's defects can outnumber so few carriers. At 300 K so few carriers cross the gap that they aren't given.", "The highest power factor is sought among the dopings of 10¹⁷ to 10²¹ per cm³ that give the coefficient the carriers' own sign, and leave the Fermi level within 0.5 eV of the gap. At 300, 600 and 900 K it is still rising at one of those limits. At 300, 600 and 900 K its coefficient is under 100 μV/K in size, so the carriers' own conduction of heat would leave a poor thermoelectric.", "The remaining notes are on the crystal's structure and ground state.", "The crystal's relaxation began in space group P3m1 with 12 atoms in the primitive cell, and ended within 0.03 Å of the higher symmetry of space group P-6m2.", "At its size, the gap in r²SCAN+rVV10 is typically 20 to 40% too narrow, by our tests, and can be under half the real one."]}, "run_times": {"this_property": ["r²SCAN single point, 2 runs (12 atoms): 5 s (49 k-points) and 11 s (288 k-points) on 4 vCPUs (AMD EPYC).", "r²SCAN single point with band energies (12 atoms, 200 k-points, bands at 91 k-points): 14 s on 16 vCPUs (AMD EPYC).", "r²SCAN single point with band energies (12 atoms, 200 k-points, bands at 13 k-points): 11 s on 4 vCPUs (AMD EPYC).", "r²SCAN+SOC single point with band energies, 3 runs (12 atoms, 162 k-points): from 20 s (bands at 38 k-points) to 2.2 min (bands at 169 k-points) on 16 vCPUs, summing to 3.1 min.", "BoltzTraP2, band interpolation and Boltzmann transport, 3 runs (12 atoms, 22 bands): from 23 s (120 irreducible k-points) to 65 s (216 irreducible k-points) on 4 vCPUs (AMD EPYC), summing to 2.4 min.", "Together these used 65 vCPU-minutes."]}}